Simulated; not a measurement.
{"formula": "C10H6N4O5Zn", "space_group": "P-1", "property": "relaxed structure and formation energy", "method": {"name": "r²SCAN+rVV10", "program": "dft", "known_error": "On molecular and organic crystals with hydrogen in our tests, none with a Hubbard U, it put 14 formation energies 0.1 eV per atom below their measured enthalpies, and made volumes 5% too small, on average. Its competing phases and elements may have used one too. Put on one zero, their energies agreed within 0.13 meV per atom in nine of ten, but about one magnetic run in fifty ended in another state."}, "notes": ["The hull is built from a list of measured and predicted phases of these elements, in the same method. Most of those were relaxed by a learned potential and then loosely by DFT, which in a few left the potential's cell as it was.", "The formation energy leaves out zero-point energy, which matters with so much hydrogen, and in our tests those of compounds rich in N–H bonds lay 0.06 to 0.19 eV per atom below their measured enthalpies.", "An organic compound can lie far above the hull and still keep, since its bonds change only over high barriers.", "The groups are judged by their atoms' distances, and leave out bonds to metals.", "A label such as C1 counts that element's sites, in the structure's order.", "The formation energy is relative to hcp Zn, graphite, O₂ molecules, N₂ molecules and H₂ molecules.", "Our list of phases has no other structure of this formula, so none was compared.", "The gap in r²SCAN+rVV10 is typically 20 to 30% too narrow, by our tests."], "structure": {"cell": {"a": 7.126, "b": 7.85, "c": 9.744, "alpha": 111.59, "beta": 107.33, "gamma": 92.09}, "sites": [["Zn", "2i", 0.0492, 0.3473, 0.1054], ["C", "2i", 0.0339, 0.1191, 0.4295], ["C", "2i", 0.0771, 0.2435, 0.3587], ["C", "2i", 0.0887, 0.0523, 0.6612], ["C", "2i", 0.1228, 0.1719, 0.5926], ["C", "2i", 0.2234, 0.7403, 0.212], ["C", "2i", 0.2484, 0.3536, 0.6853], ["C", "2i", 0.3702, 0.8685, 0.3592], ["C", "2i", 0.3966, 0.8411, 0.4964], ["C", "2i", 0.4519, 0.0443, 0.2147], ["C", "2i", 0.4749, 0.027, 0.3626], ["O", "2i", -0.0031, 0.8101, 0.7926], ["O", "2i", 0.1076, 0.6124, 0.2111], ["O", "2i", 0.2724, 0.2931, 0.0242], ["O", "2i", 0.3363, 0.4205, 0.8305], ["O", "2i", 0.4504, 0.8286, 0.7974], ["N", "2i", 0.1915, 0.4055, 0.4443], ["N", "2i", 0.2001, 0.767, 0.082], ["N", "2i", 0.2681, 0.4532, 0.602], ["N", "2i", 0.3208, 0.9103, 0.0867], ["H", "2i", 0.1545, 0.0917, 0.7861], ["H", "2i", 0.303, 0.3509, 0.9549], ["H", "2i", 0.2989, 0.9128, -0.0209], ["H", "2i", 0.3135, 0.7186, 0.4902], ["H", "2i", 0.3454, 0.5856, 0.6637], ["H", "2i", 0.3962, 0.2723, 0.0892]], "relaxed_in": "r²SCAN+rVV10", "before_relaxation": {"source": "a measured one from the Crystallography Open Database", "space_group": "P-1", "cell": {"a": 7.303, "b": 8.059, "c": 9.72, "alpha": 111.09, "beta": 105.97, "gamma": 95.67}, "sites": [["Zn", "2i", 0.0511, 0.3508, 0.1097], ["C", "2i", 0.0342, 0.1157, 0.4275], ["C", "2i", 0.0767, 0.2417, 0.357], ["C", "2i", 0.0914, 0.0542, 0.6609], ["C", "2i", 0.1254, 0.1709, 0.5904], ["C", "2i", 0.2166, 0.7416, 0.2118], ["C", "2i", 0.2534, 0.3536, 0.6818], ["C", "2i", 0.3656, 0.8699, 0.3592], ["C", "2i", 0.3924, 0.8429, 0.4965], ["C", "2i", 0.4492, 0.0474, 0.2153], ["C", "2i", 0.4741, 0.0279, 0.3638], ["O", "2i", 0.0016, 0.812, 0.7948], ["O", "2i", 0.101, 0.6121, 0.2117], ["O", "2i", 0.2752, 0.3119, 0.0347], ["O", "2i", 0.3428, 0.4171, 0.8252], ["O", "2i", 0.4544, 0.8239, 0.7953], ["N", "2i", 0.192, 0.4009, 0.4389], ["N", "2i", 0.1929, 0.7684, 0.083], ["N", "2i", 0.2719, 0.4498, 0.5989], ["N", "2i", 0.3158, 0.916, 0.0889], ["H", "2i", 0.1529, 0.0901, 0.7677], ["H", "2i", 0.292, 0.371, 0.989], ["H", "2i", 0.3046, 0.9233, 0.001], ["H", "2i", 0.3216, 0.7393, 0.4948], ["H", "2i", 0.3438, 0.5581, 0.6518], ["H", "2i", 0.375, 0.29, 0.085]]}}, "values": {"formation_energy_eV_per_atom": -0.418, "energy_above_hull_meV_per_atom": 207, "cohesive_energy_eV_per_atom": 5.27, "band_gap_eV": 1.89, "gap_is_direct": true, "least_direct_gap_eV": 1.89, "density_g_per_cm3": 2.28, "volume_Å3_per_atom": 9.18, "magnetic_order": "none", "covalent_groups_of_non_metals_per_formula_unit": {"C10H4N4O4": 1, "H2O": 1}, "dimensions_of_bonding": 2, "is_polar": false, "nearest_neighbours_Å": {"O–H": 0.98, "N–H": 1.02, "C–H": 1.08, "C–O": 1.25, "C–N": 1.31, "C–C": 1.39, "Zn–O": 1.92}, "neighbours": {"Zn": "3 O (2 at 1.92 and 1 at 1.97 Å) and 1 N at 2.01 Å [ZnO₃N tetrahedron, angles 95 to 122°]", "C1, C4, C7 and C10": "3 C at 1.39 to 1.46 Å", "C2, C5, C6 and C9": "1 O at 1.25 to 1.30 Å, 1 N at 1.31 to 1.35 Å and 1 C at 1.46 Å", "C3 and C8": "1 H at 1.08 Å and 2 C at 1.39 Å (C–C–C 119 to 120°)", "O1 and O2": "1 C at 1.27 to 1.30 Å and 1 Zn at 1.92 Å (C–O–Zn 122 to 135°)", "O3": "2 H at 0.98 and 1.01 Å (110° apart) and 1 Zn at 1.97 Å", "O4 and O5": "1 C at 1.25 to 1.26 Å", "N1": "1 C at 1.31 Å and 1 N at 1.36 Å (C–N–N 117°)", "N2": "1 C at 1.32 Å, 1 N at 1.37 Å (C–N–N 119°) and 1 Zn at 2.01 Å", "N3 and N4": "1 H at 1.02 Å, 1 C at 1.34 to 1.35 Å and 1 N at 1.36 to 1.37 Å (C–N–N 127 to 129°)", "H1 and H4": "1 C at 1.08 Å", "H2 and H6": "1 O at 0.98 to 1.01 Å, facing 1 O at 1.57 to 1.74 Å (O–H···O 158 to 174°)", "H3": "1 N at 1.02 Å, facing 1 O at 2.25 Å (N–H···O 121°)", "H5": "1 N at 1.02 Å, facing 1 O at 1.84 Å (N–H···O 169°)"}, "shortest_distances_of_other_pairs_Å": {"Zn–Zn": 3.65}, "lowest_mixture_of_other_formulas": [{"formula": "NH4CH2O2N", "space_group": "Ibam", "share_of_atoms": 0.423, "formation_energy_eV_per_atom": -0.731, "structure_is_from": "the Materials Project"}, {"formula": "C", "share_of_atoms": 0.308}, {"formula": "ZnCO3", "space_group": "R-3c", "share_of_atoms": 0.192, "formation_energy_eV_per_atom": -1.623, "structure_is_from": "the Materials Project"}, {"formula": "N2", "space_group": "P4_2/mnm", "share_of_atoms": 0.077, "formation_energy_eV_per_atom": -0.047, "structure_is_from": "the Materials Project"}], "energy_above_that_mixture_meV_per_atom": 207}, "measured": ["Measured at an unlisted temperature: a = 7.303 Å, b = 8.059 Å, c = 9.720 Å, α = 111.09°, β = 105.97° and γ = 95.67° (Yu et al., Dalton transactions, 2010; COD 7025716). The relaxed volume is 4.7% smaller. In the measured cell, the relaxed fractional coordinates put every atom but H within 0.15 Å of its measured place, and every H within 0.35 Å. A measured place of H is often rough, above all where it was found with X-rays, which hardly see H and put it too near the atom that it is bonded to."], "notes_on_the_results": {"notes": ["DFT reaches this structure both by itself and after a learned potential has taken the relaxation's first steps. No distortion of lower symmetry was looked for, except any that an order of spins or orbitals brings, so the crystal may be unstable against one.", "The strongest bonds, judged by their lengths, form layers, and the shortest contact between those is O–H at 1.57 Å. Between atoms other than H it is O–O at 2.58 Å.", "No moments survive from a start with parallel spins.", "The band gap is direct, at the zone-boundary point k = (0, 0, 0.5). Here k is in the reciprocal axes of the conventional cell."]}, "run_times": {"relaxation_and_ground_state": ["The learned potential PET-MAD, first guess at the structure, which DFT may not use (52 atoms): 37 s on 4 vCPUs (AMD EPYC).", "r²SCAN+rVV10 single point, 2 runs (52 atoms, spin-polarised): 12 s (3×3×3 k-mesh) and 24 s (36 k-points) on 16 vCPUs (AMD EPYC).", "r²SCAN+rVV10 relaxation, 5 runs (52 atoms): from 13 s (36 k-points, 2 steps) to 42 s (3×3×3 k-mesh, 13 steps) on 16 vCPUs (AMD EPYC), summing to 2.0 min.", "r²SCAN+rVV10 single point with band energies, 2 runs (52 atoms, 36 k-points): 17 s (bands at 15 k-points) and 39 s (bands at 92 k-points) on 16 vCPUs (AMD EPYC).", "Together these used 58 vCPU-minutes."]}}